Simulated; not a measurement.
{"formula": "YGa", "space_group": "Cmcm", "property": "relaxed structure and ground state", "method": {"name": "r²SCAN+D3", "program": "dft", "in_general": "The crystal is relaxed with density functional theory in a plane-wave PAW code, using r²SCAN+D3, with spin. That is r²SCAN, a meta-GGA functional, with the D3(BJ) correction for dispersion forces. DFT starts from a learned potential's guess (PET-MAD or PET-OMat) where that lies near the starting structure, and from the starting structure too where the guess goes far. A few collinear magnetic orders are tried wherever a moment survives, and the relaxation keeps the starting symmetry unless such an order lowers it. All this is at 0 K, for perfectly ordered crystals, without zero-point energy, spin–orbit coupling or a Hubbard U. D3 adds an attraction between pairs of atoms, whose strength goes by their elements and their numbers of neighbours. It is used with Becke–Johnson damping and without its three-body term. D4 has one, but its pair terms differ too, since they depend on charges and have other fitted numbers. In the binding between layers, chains or molecules, that difference outweighed the triples in about half of 38 crystals that we compared. For some elements the pairs' strength can change abruptly with the number of neighbours, which put steps of up to 75 meV per atom in the energies of their measured crystals as we scaled the cells. Such steps turned up with Cr, Mn, Fe, Co, Ni, Ge, Mo, Tc, Ru, Pd, In, Sn, W, Re, Tl and Pb, though seldom with some of them."}, "caution": "Some of these results are doubtful; see the notes after them.", "structure": {"cell": {"a": 4.297, "b": 10.816, "c": 4.05}, "sites": [["Y", "4c", 0, 0.1397, 0.25], ["Ga", "4c", 0, 0.426, 0.25]], "relaxed_in": "r²SCAN+D3", "starting_structure": "a measured one from the Crystallography Open Database", "before_relaxation": {"space_group": "Cmcm", "cell": {"a": 4.302, "b": 10.86, "c": 4.073}, "sites": [["Y", "4c", 0, 0.138, 0.25], ["Ga", "4c", 0, 0.417, 0.25]]}}, "values": {"volume_Å3_per_atom": 23.53, "density_g_per_cm3": 5.6, "formation_energy_eV_per_atom": -0.779, "band_gap_eV": 0.0, "magnetic_order": "ferromagnetic", "net_spin_moment_μB_per_formula_unit": 0.26, "largest_atomic_spin_moment_μB": 0.1}, "measured": ["Measured at an unlisted temperature: a = 4.302 Å, b = 10.860 Å and c = 4.073 Å (Schob and Parthé, Acta Crystallographica 19, 214, 1965; COD 2310244). The relaxed volume is 1.1% smaller. In the measured cell, the relaxed fractional coordinates put every atom within 0.10 Å of its measured place."], "notes_on_the_results": {"notes": ["Relaxed YGa: space group Cmcm, 4 atoms in the primitive cell, 23.53 Å³ per atom, 5.60 g/cm³", "Neighbours: Y has 7 Ga (4 at 3.04, 1 at 3.10 and 2 at 3.16 Å) and 6 Y (2 at 3.64 and 4 at 3.80 Å). Ga has 2 Ga at 2.58 Å (103° apart) and 7 Y (4 at 3.04, 1 at 3.10 and 2 at 3.16 Å).", "Formation energy: −0.779 eV per atom, from hcp Y (space group P6_3/mmc, ferromagnetic in r²SCAN+D3, unlike the real metal; the moments lower it by about 40 meV per atom) and α-Ga (space group Cmce).", "Magnetism: ferromagnetic, with a net moment of 0.26 μB per formula unit (μ₀M = 0.064 T). The moments within atomic spheres, whose radii are about 0.4 of each atom's shortest bond and so grow with it, are Y 0.10 μB. DFT often gives a metal weak moments that the real one lacks, so these may not be real.", "This is the lowest state found from seven collinear starts. On the structure relaxed from parallel spins, rougher runs with fewer k-points give the states these energies in meV per Y: parallel, 0; no moments, +12.5. With each relaxed and with the full k-points, the best other state lies 11.1 meV per Y higher.", "Band gap (r²SCAN+D3): none, so it is a metal. The density of states at the Fermi level, averaged over about 0.1 eV, is 0.53 per eV per atom. Its spin polarisation is 42%, in favour of the majority spin."]}, "run_times": {"this_calculation": ["r²SCAN+D3 single point, 9 runs: from 5 s (4 atoms, 120 k-points, spin-polarised) to 31 s (4 atoms, 320 k-points, spin-polarised, light settings) on 4 vCPUs, summing to 2.2 min.", "r²SCAN+D3 single point, 2 runs (8 atoms, spin-polarised, light settings): 6 s (192 k-points) and 20 s (256 k-points) on 16 vCPUs.", "r²SCAN+D3 relaxation, 3 runs (4 atoms): from 8 s (400 k-points, spin-polarised, 5 steps) to 17 s (2,304 k-points, spin-polarised, 5 steps) on 16 vCPUs (AMD EPYC), summing to 37 s.", "r²SCAN+D3 relaxation (4 atoms, 400 k-points, 4 steps): 14 s on 4 vCPUs (Intel Xeon).", "r²SCAN+D3 single point with band energies (4 atoms, 2,304 k-points, bands at 347 k-points, spin-polarised): 20 s on 16 vCPUs (AMD EPYC).", "s-dftd3, D3 dispersion energies at several volumes (4 atoms): 1 s on 4 vCPUs (Intel Xeon).", "Together these used 32 vCPU-minutes."]}}